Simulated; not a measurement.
{"formula": "AgZrSi2O7", "space_group": "C2", "property": "a calculation that gave no result", "of": {"calculation": "magnetocrystalline anisotropy", "settings": {"functional": "r2SCAN", "self-consistent": false}}, "method": {"name": "magnetocrystalline anisotropy, for the crystal as relaxed in r²SCAN", "program": "dft"}, "notes": ["The remaining notes are on the crystal's structure and ground state.", "r²SCAN can choose the wrong magnetic order, or give one to a crystal that really has none."], "caution": "The crystal's structure or ground state is in some doubt; see the notes after the results.", "structure": {"cell": {"a": 6.837, "b": 8.579, "c": 4.77, "beta": 103.77}, "sites": [["Ag", "2a", 0, 0, 0], ["Zr", "2a", 0, 0.6168, 0], ["Si", "4c", 0.2041, 0.2903, 0.4141], ["O", "2b", 0, 0.2321, 0.5], ["O", "4c", 0.1214, 0.8015, 0.2866], ["O", "4c", 0.1718, 0.4559, 0.251], ["O", "4c", 0.2463, 0.6535, 0.7999]], "relaxed_in": "r²SCAN", "starting_structure": "a calculated one from the Open Quantum Materials Database"}, "ground_state": {"method": "r²SCAN", "program": "dft", "energy_above_hull_meV_per_atom": 72, "magnetic_order": "antiferromagnetic"}, "notes_on_the_results": {"notes": ["The anisotropy is not settled, since second variation couldn't be solved, and self-consistent runs alone aren't made for an order of so low a symmetry. The finest k-mesh has 60 points, with a smearing of 0.05 eV.", "The remaining notes are on the crystal's structure and ground state.", "Without a U, the gap in r²SCAN of a compound with moments on an open d shell can be several times too narrow."]}, "run_times": {"this_calculation": ["r²SCAN single point with force-theorem magnetic anisotropy, stopped by an error (22 atoms, 60 k-points, spin-polarised): 1.7 min on 16 vCPUs (Intel Xeon).", "r²SCAN single point (22 atoms, 60 k-points, spin-polarised): 22 s on 16 vCPUs (Intel Xeon).", "pymatgen, Ewald sums of magnetic dipoles: 1 s on 4 vCPUs (Intel Xeon).", "Together these used 33 vCPU-minutes."]}}